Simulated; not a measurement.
{"formula": "NiN2Se2", "space_group": "C2/m", "property": "Seebeck coefficient against doping and temperature", "of": {"carriers": "electrons"}, "method": {"name": "Boltzmann equation at a constant relaxation time, on HSE06's bands with spin–orbit coupling, as our own script fitted them to its levels and r²SCAN's", "program": "The DFT code and BoltzTraP2 26.3.1", "known_error": "In our tests on five undoped semimetals at 300 K, it had the wrong sign in two, and missed the measured coefficients by 8 to 79 μV/K, while it gave another, Fe₂VAl, a false gap of about 1 eV. In later tests with the DFT code on ScAs and WSi₂, whose bands overlap by over 1 eV, it had the right signs, and missed their small coefficients by up to 7 μV/K. In our tests on 16 doped crystals with gaps under 1 eV in r²SCAN, it missed 66 measured coefficients by 20 μV/K in the median, and nine in ten by under 70. Our checks add no k-points between the lines that a note describes, so a value can occasionally be off by several times what they show, above all where many bands cross near an edge, as in a supercell."}, "notes": ["Each mass is that of one parabolic band with as many electrons and the same conductivity or Seebeck coefficient. Those are of the electrons alone, and count the undoped crystal's own among them.", "While one sign of carrier conducts, the coefficient depends on how the relaxation time changes with energy, and not on its length. The second set of values has scattering in proportion to the density of states, which in doped crystals missed measurements by more, nearly always falling short, and sometimes had the wrong sign.", "Doping only moves the Fermi level in the static crystal's bands, which is crude at 10²¹ per cm³. Phonon drag and polarons are left out, and whether the crystal can be so doped or so heated isn't calculated."], "caution": "Some of these results are doubtful; see the notes after them.", "values": {"net_doping_per_cm3": [1e+18, 1e+19, 1e+20, 1e+21], "seebeck_coefficient_microvolt_per_K": {"300 K": [-581, -482, -289, -119], "600 K": [-43, -192, -354, -175], "900 K": [-51, -78, -260, -202]}, "seebeck_coefficient_with_scattering_by_density_of_states_microvolt_per_K": {"300 K": [-54, -418, -238, -90], "600 K": [274, 260, -180, -146], "900 K": [186, 187, 139, -155]}, "seebeck_coefficient_by_axis_microvolt_per_K": {"best conducting": {"300 K": [-584, -482, -288, -118], "600 K": [-33, -182, -354, -175], "900 K": [-45, -72, -257, -202]}, "second": {"300 K": [-577, -486, -293, -121], "600 K": [-49, -198, -355, -176], "900 K": [-54, -81, -262, -203]}, "third": {"300 K": [-610, -416, -220, -56], "600 K": [null, null, -296, null], "900 K": [null, null, null, null]}}, "conductivity_over_relaxation_time_1e18_per_ohm_m_s": {"300 K": [0.046, 0.41, 4.1, 41], "600 K": [1.0, 1.0, 4.1, 40], "900 K": [4.0, 4.0, 5.4, 37]}, "conductivity_over_relaxation_time_by_axis_1e18_per_ohm_m_s": {"best conducting": {"300 K": [0.069, 0.62, 6.1, 62], "600 K": [1.5, 1.6, 6.1, 59], "900 K": [6.0, 6.0, 8.0, 55]}, "second": {"300 K": [0.066, 0.58, 5.8, 61], "600 K": [1.5, 1.5, 6.0, 59], "900 K": [5.9, 5.8, 8.0, 54]}, "third": {"300 K": [0.0029, 0.027, 0.25, 1.3], "600 K": [null, null, 0.15, null], "900 K": [null, null, null, null]}}, "undoped_seebeck_coefficient_microvolt_per_K": {"300 K": 64, "600 K": -26, "900 K": -48}, "undoped_seebeck_coefficient_with_scattering_by_density_of_states_microvolt_per_K": {"300 K": 509, "600 K": 273, "900 K": 185}, "undoped_seebeck_coefficient_by_axis_microvolt_per_K": {"best conducting": {"300 K": 90, "600 K": -16, "900 K": -42}, "second": {"300 K": 51, "600 K": -31, "900 K": -51}, "third": {"300 K": null, "600 K": null, "900 K": null}}, "undoped_conductivity_over_relaxation_time_1e18_per_ohm_m_s": {"300 K": 0.024, "600 K": 1.0, "900 K": 4.0}, "undoped_conductivity_over_relaxation_time_by_axis_1e18_per_ohm_m_s": {"best conducting": {"300 K": 0.036, "600 K": 1.5, "900 K": 6.0}, "second": {"300 K": 0.035, "600 K": 1.5, "900 K": 5.9}, "third": {"300 K": null, "600 K": null, "900 K": null}}, "undoped_carriers_of_each_sign_per_cm3": {"300 K": 2.2e+17, "600 K": 1e+19, "900 K": 4.3e+19}, "fermi_level_above_the_conduction_band_bottom_eV": {"300 K": [-0.14, -0.08, -0.01, 0.08], "600 K": [-0.21, -0.19, -0.09, 0.05], "900 K": [-0.25, -0.24, -0.17, 0.02]}, "conductivity_mass_in_electron_masses": {"300 K": [0.69, 0.69, 0.69, 0.68], "600 K": [0.7, 0.7, 0.7, 0.71], "900 K": [0.75, 0.75, 0.75, 0.77]}, "seebeck_mass_in_electron_masses": {"300 K": [4.3, 4.3, 4.3, 4.5], "600 K": [4.1, 4.1, 4.0, 3.9], "900 K": [3.5, 3.5, 3.5, 3.3]}, "highest_power_factor_over_relaxation_time_1e10_W_per_m_K2_s": {"300 K": 59, "600 K": 120, "900 K": 150}, "doping_at_that_power_factor_per_cm3": {"300 K": 9e+20, "600 K": 1e+21, "900 K": 1e+21}, "seebeck_coefficient_at_that_power_factor_microvolt_per_K": {"300 K": -129, "600 K": -175, "900 K": -202}, "gap_of_these_bands_eV": 0.3}, "structure": {"cell": {"a": 6.052, "b": 3.483, "c": 9.513, "beta": 96.34}, "sites": [["Ni", "2a", 0, 0, 0], ["N", "4i", 0.0442, 0, 0.4528], ["Se", "4i", 0.3559, 0, 0.1322]], "relaxed_in": "r²SCAN+rVV10", "starting_structure": "a calculated one from the Alexandria database"}, "ground_state": {"method": "r²SCAN+rVV10", "program": "dft", "energy_above_hull_meV_per_atom": 43, "magnetic_order": "none"}, "notes_on_the_results": {"notes": ["The bands are r²SCAN's, corrected by a fit to HSE06's own levels at 68 k-points. Near the edges the fit misses a point that is left out of it by about 3 meV, on average.", "The bands have a gap of 0.30 eV, against a gap of 0.03 eV in r²SCAN with spin–orbit coupling.", "Within 0.3 eV of their bottom, the conduction bands have minima at a point near k = (0.01, 0.49, 0.48) (2 valleys), at a point near k = (0.73, 0.24, −0.42) (4 valleys), at a point near k = (0.22, 0.22, −0.5) (4 valleys, 0.07 eV higher) and at a point near k = (0.45, 0, 0.23) (2 valleys, 0.07 eV higher). Here k is in the reciprocal axes of the conventional cell. Valleys with a barrier of under 15 meV between them count as one. Where two bands cross, the interpolation can make the crossing look like a valley.", "The sums count the calculated bands' states within 1.2 eV of the band edges, with BoltzTraP2's limit on the Fermi function's argument (fd._FD_XMAX) set to 60. For the second set, our script finds the mean squared velocity at each energy in bins of 0.005 meV, on up to eight randomly shifted k-meshes.", "BoltzTraP2 interpolated the bands from 1,624 k-points that symmetry leaves distinct, and misses further points near the edges by about 2 meV. The crystal's lattice planes lie up to 9.5 Å apart, so each k-point near a band edge was put on a line of 16 across the zone, at right angles to those planes. As a check, the sums were repeated with lines of half as many, and with a Fourier series that is smoother from one line to the next, each time with other random shifts. That changes the given tables of Seebeck coefficients and conductivities by 1% or less, with a coefficient's size taken as at least 86 μV/K and at most 500. The values along an axis are null wherever it conducts under 2% as well as the best, since the fit's errors of a few meV can exceed the bands' own dispersion along it.", "The undoped crystal's own electrons and holes change the coefficient by 10 μV/K or more up to 10¹⁸ per cm³ at 300 K, up to 10²⁰ at 600 K and up to 10²⁰ at 900 K, and the second set's often at heavier doping and lower temperature too. Those values hang on the gap, and on giving electrons and holes the same relaxation time.", "The undoped values hang on the gap, and the coefficient above all on the assumption that electrons and holes have the same relaxation time. At 600 and 900 K the two sets disagree even in its sign, so the bands alone don't settle it.", "The values without an axis are for grains of all orientations side by side. In so low a symmetry the axes are the conductivity's principal ones, which are found anew at each doping and temperature. It can conduct under 5% as well along the third as it does at best, so the coefficient there is of little use, and a few carriers of the other sign can set it.", "The highest power factor is sought among the dopings of 10¹⁷ to 10²¹ per cm³ that give the coefficient the carriers' own sign, and leave the Fermi level within 0.5 eV of the gap. At 600 and 900 K it is still rising at one of those limits.", "The remaining notes are on the crystal's structure and ground state.", "In r²SCAN+rVV10, a gap as narrow as this crystal's is often half the real one, or less."]}, "run_times": {"this_property": ["r²SCAN single point, 2 runs (5 atoms): 7 s (98 k-points) and 13 s (432 k-points) on 4 vCPUs (AMD EPYC).", "r²SCAN single point with band energies, 3 runs (5 atoms, 225 k-points): from 8 s (bands at 45 k-points) to 17 s (bands at 339 k-points) on 4 vCPUs (AMD EPYC), summing to 34 s.", "r²SCAN+SOC single point with band energies, 8 runs (5 atoms, 192 k-points): from 11 s (bands at 49 k-points) to 41 s (bands at 151 k-points) on 16 vCPUs (Intel Xeon), summing to 2.6 min.", "Gaussian-process model of a hybrid's correction to the bands, 3 runs: 1 to 2 s each on 4 vCPUs (AMD EPYC), summing to 4 s.", "HSE06+SOC single point with band energies, 2 runs (5 atoms, 60 k-points, light settings): 44 s (bands at 20 k-points) and 85 s (bands at 28 k-points) on 16 vCPUs (Intel Xeon).", "r²SCAN+SOC single point with band energies, 5 runs (5 atoms, 192 k-points): from 34 s (bands at 193 k-points) to 36 s (bands at 192 k-points) on 16 vCPUs (Intel Xeon), summing to 2.9 min.", "BoltzTraP2, band interpolation and Boltzmann transport, 3 runs (5 atoms, 5 bands): from 32 s to 42 s (both of those: 1,624 irreducible k-points) on 4 vCPUs (AMD EPYC), summing to 1.8 min.", "BoltzTraP2, band interpolation and search for valleys (5 atoms, 5 bands, 669 irreducible k-points): 12 s on 4 vCPUs (AMD EPYC).", "Together these used 2.2 vCPU-hours."]}}